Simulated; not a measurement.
{"property": "adsorption energy beyond DFT", "adsorbate": "Mo(CO)6", "adsorbate_name": "hexacarbonylmolybdenum", "adsorbate_formula": "C6MoO6", "surface": "TiN(111), with a full layer of NH in the places of the next N", "series": ["Adsorption of the metal carbonyls on TiN(111), with a full layer of NH in the places of the next N, changing the metal", "Adsorption of compounds of Mo on TiN(111), with a full layer of NH in the places of the next N, changing the ligands", "Adsorption of Mo(CO)6 on NHx-ended nitrides, changing the nitride", "Adsorption of Mo(CO)6 on TiN(111), changing how the surface is ended"], "definition": "The energy of the slab with one adsorbate, less those of the relaxed clean slab and the free adsorbate, so that a negative one means binding. It has no zero-point, thermal or spin–orbit term.", "slab": "The slab was cut from the bulk crystal, with 7 atomic layers, of which 4 are Ti. The lowest 3 are held at the bulk's places. A held layer of O covers its back. Its cell has 48 Ti, 48 N, 12 H and 12 O, and one adsorbate on one side, which is 1.08 per nm².", "structures": "A value beyond DFT is from single points on r²SCAN+rVV10's lattice and structures, and not at its own minimum. The structure with the adsorbate is the lowest found in which it stays whole, from poses that learned potentials proposed. No atom of it is within bonding distance of the surface, and it has no ordinary hydrogen bond.", "methods": {"RPA": "Exact exchange and the RPA's correlation on PBEsol's orbitals, with PAW, cutoffs of 570 eV for the orbitals and 200 eV for the response, and the DFT code's own corrections for that cutoff and for the mesh. It takes the whole slab, without spin, in a cell 28 Å high, with a shifted 2×2 mesh, and the free adsorbate in a box. The slab has Fermi–Dirac smearing of 0.1 eV.", "the functionals": "Plane-wave PAW DFT, with a dipole correction and Gaussian smearing of 0.2 eV, extrapolated to none. r²SCAN+rVV10 relaxed the slabs at a cutoff of 570 eV with a shifted 2×2 mesh, and their energies are single points with a shifted 3×3 mesh. rev-vdW-DF2 and vdW-DF2 each relaxed the lowest structure and its references again, with no search of its own (so a looser form may be lower in it) and with the slab scaled to its own lattice, at 510 eV (570 for vdW-DF2). The free adsorbate is in a box, at Γ with 0.01 eV of smearing, relaxed from a conformer that the learned potential OrbMol chose. The DFT code's cutoffs are the middle of a smooth edge, and its single points have its search for lower electronic states. The slab's runs have no spin, and that with the adsorbate was tested for a magnetic state."}, "known_errors": {"beyond DFT": "This sort of face and adsorbate is unchecked against measurements. In tests of convergence alone, a finer mesh or a higher response cutoff moved the RPA by 0.01 eV (1%) on average.", "the functionals": "This sort of face wasn't checked against measurements. On others r²SCAN+rVV10 mostly bound small adsorbates too strongly, with mean errors of 23% for atoms, radicals and CO on bare metals, 31% for other molecules there and 41% on bare conducting compounds. Against the RPA on its own structures, on Cu, Ru, Mo and TiN, r²SCAN+rVV10 bound molecules more strongly by 0.42 eV on average (44%, in 38 cases), and atoms and radicals by 0.45 eV (12%, in 17). rev-vdW-DF2 did so by 21% and 13%. In 70 random cases, two searches that were at least as thorough as this one differed by over 0.05 eV in five (by up to 1.2 eV, or about 50%), and in a sixth only one of them found a minimum with the molecule whole. So a lower structure is missed in a few per cent or more. In 25 cases, 1.3 to 2 times the area moved the energy by 0.02 eV on average (1%), and 0.19 at most. On ten metallic faces two more held layers moved CO's and O's energies by 0.06 eV on average (2%), and by 0.13 at most."}, "notes": ["The full, ordered layer is an idealised ending."], "adsorption_energy_eV": {"RPA": -0.26, "r²SCAN+rVV10": -0.45, "rev-vdW-DF2": -0.37, "vdW-DF2": -0.42}, "agreement": "All the methods agree on the sign.", "structure": {"about": "In Å, from the slab's nearest atom, with z along the outward normal.", "cell_ang": [[10.347, 0.0, 0.0], [-5.174, 8.961, 0.0], [0.0, 0.0, 31.0]], "adsorbate": ["Mo -0.22 2.94 3.67", "C -1.92 2.96 2.52", "O -2.91 2.98 1.94", "C 0.67 4.43 2.56", "O 1.19 5.27 1.99", "C 0.67 1.48 2.54", "O 1.20 0.64 1.97", "C -1.08 4.38 4.85", "O -1.57 5.18 5.52", "C -1.08 1.49 4.83", "O -1.56 0.68 5.49", "C 1.42 2.93 4.90", "O 2.33 2.92 5.59"], "nearest_atoms_of_the_slab": ["H 0.00 0.00 0.00", "H 0.00 6.02 0.00", "H -2.64 1.52 0.00", "H -2.64 4.51 0.00", "H 2.57 4.53 0.01", "H 2.57 1.49 0.01", "H -5.17 3.01 0.01", "H -0.02 3.01 0.02", "H 2.56 -1.45 0.01", "H 2.56 7.48 0.01", "N -0.01 0.03 -1.01", "N -2.60 1.53 -1.01", "N -0.01 6.01 -1.01", "N -2.60 4.52 -1.01", "N 2.57 4.52 -1.01", "N 2.57 1.53 -1.01", "N -5.19 3.02 -1.01", "N -0.01 3.02 -1.00", "N 2.57 -1.46 -1.01"]}, "run_times": ["the RPA on PBEsol's orbitals, in the DFT code, 2 runs (120 to 133 atoms): 220 to 237 s each on one H200.", "the RPA on PBEsol's orbitals, for the free adsorbate, in the DFT code (13 atoms): 70 s on one H200."]}